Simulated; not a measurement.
{"formula": "CaRuF6", "space_group": "C2/m", "property": "magnetic ground state among collinear orders", "method": {"name": "r²SCAN+rVV10", "program": "dft", "known_error": "On insulators without a U in our tests, it told rightly whether a magnet has a net moment or is an antiferromagnet in 124 of 135, missed measured ordered moments by 0.4 μB on average, and gave an order to 9 of 22 that really have none. Its competing phases and elements may have used any of our builds. Put on one zero, their energies agreed within 0.13 meV per atom in nine of ten, but about one magnetic run in fifty ended in another state."}, "notes": ["The moments are spins alone, and a site's is that within a sphere whose radius is about 0.4 of its atom's shortest bond. That holds only a third to three quarters of a 4d or 5d ion's spin.", "A label such as F1 counts that element's sites, in the structure's order.", "Without a U, the gap in r²SCAN+rVV10 of a compound with moments on an open d shell can be several times too narrow."], "caution": "Some of these results are doubtful; see the notes after them.", "values": {"magnetic_order": "antiferromagnetic", "kind_of_order_is_decided_in_this_method": true, "net_moment_μB_per_formula_unit": 0.0, "site_moments_μB": {"Ru": [1.15, -1.15], "F1": [0.1, -0.1], "F2": [0.03, -0.03]}, "list_of_orders": [{"order": "the ground state's order (spins opposed in half of the Ru–Ru pairs at 4.72 Å and all at 5.11 Å)", "energy_meV_per_magnetic_atom": -1.2}, {"order": "spins opposed in none of the Ru–Ru pairs at 4.72 Å and all at 5.11 Å", "energy_meV_per_magnetic_atom": -0.9}, {"order": "spins opposed in half of the Ru–Ru pairs at 4.72 Å and half at 5.11 Å", "energy_meV_per_magnetic_atom": -0.7}, {"order": "spins opposed in half of the Ru–Ru pairs at 4.72 Å and none at 5.11 Å", "energy_meV_per_magnetic_atom": -0.3}, {"order": "spins opposed in all of the Ru–Ru pairs at 4.72 Å and all at 5.11 Å", "energy_meV_per_magnetic_atom": 0.0}, {"order": "parallel spins", "energy_meV_per_magnetic_atom": 0}]}, "structure": {"cell": {"a": 5.434, "b": 7.711, "c": 5.111, "beta": 100.85}, "sites": [["Ca", "2a", 0, 0, 0], ["Ru", "2d", 0, 0.5, 0.5], ["F", "4i", 0.2241, 0, 0.6726], ["F", "8j", 0.1718, 0.3359, 0.7616]], "relaxed_in": "r²SCAN+rVV10", "starting_structure": "a calculated one from the Alexandria database"}, "ground_state": {"method": "r²SCAN+rVV10", "program": "dft", "energy_above_hull_meV_per_atom": 23}, "notes_on_the_results": {"notes": ["By their coarse meshes of k-points, the list's energies can be several meV off.", "The crystal lies 23 meV per atom above another structure of this formula, one built by analogy in space group R-3.", "Spins are opposed in half of the Ru–Ru pairs at 4.72 Å and in all at 5.11 Å. The spins form alternating (1 1 −1) layers, 3.6 Å apart.", "This is the lowest state found from 12 collinear starts. The list's distances and energies, per Ru, are from rougher runs with fewer k-points, on the structure relaxed from parallel spins. With the full k-points, and relaxed only where that promised a gain, this state lies 1.2 meV per Ru below parallel spins. Relaxing this order promised next to no gain, so its structure is the one to which the parallel start relaxed. The list leaves out further states, from +0.9 up.", "The ground state leaves out spin–orbit coupling, which is strong on Ru, and can change or remove the moments, and with them the order and any gap."]}}